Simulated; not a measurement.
{"formula": "FeTe2", "space_group": "Pnnm", "property": "relaxed structure and ground state", "method": {"name": "rVV10", "program": "VASP 6.6.1", "in_general": "The crystal is relaxed with density functional theory in VASP, a plane-wave PAW code, using rVV10, a nonlocal van der Waals functional, with spin. DFT starts from a learned potential's guess (PET-MAD or PET-OMat) where that lies near the starting structure, and from the starting structure too where the guess goes far. A few collinear magnetic orders are tried wherever a moment survives, and the relaxation keeps the starting symmetry unless such an order lowers it. All this is at 0 K, for perfectly ordered crystals, without zero-point energy, spin–orbit coupling or a Hubbard U. VASP gives the energies, forces and stresses, and our own optimiser moves the atoms and the cell, with the stress corrected for the finite cutoff.", "caveats": ["Spin–orbit coupling, which is left out, may narrow or close this gap. In our tests on 257 tellurides, pooled over methods from PBE and r²SCAN to hybrids and G₀W₀, it took 0.2 eV off the gap in the median, and up to 0.6."]}, "structure": {"cell": {"a": 5.339, "b": 6.347, "c": 3.94}, "sites": [["Fe", "2a", 0, 0, 0], ["Te", "4g", 0.2273, 0.361, 0]], "relaxed_in": "rVV10", "starting_structure": "a calculated one from the Materials Project", "before_relaxation": {"space_group": "Pnnm", "cell": {"a": 5.244, "b": 6.243, "c": 3.874}, "sites": [["Fe", "2a", 0, 0, 0], ["Te", "4g", 0.2243, 0.3628, 0]]}}, "values": {"volume_Å3_per_atom": 22.25, "density_g_per_cm3": 7.74, "formation_energy_eV_per_atom": -0.092, "band_gap_eV": 0.06, "least_direct_gap_eV": 0.59, "magnetic_order": "none"}, "notes_on_the_results": {"notes": ["Relaxed FeTe₂: space group Pnnm, 6 atoms in the primitive cell, 22.25 Å³ per atom, 7.74 g/cm³", "Neighbours: Fe has 6 Te (2 at 2.59 and 4 at 2.60 Å) [FeTe₆ octahedron, angles 82 to 98°]. Te has 3 Fe (1 at 2.59 and 2 at 2.60 Å) and 1 Te at 3.00 Å. The shortest Fe–Fe distance is 3.94 Å.", "Formation energy: −0.092 eV per atom, from ferromagnetic bcc Fe (space group Im-3m) and trigonal Te (space group P3_121).", "Magnetism: no moments. No lower state came from starting with parallel or opposed spins.", "Band gap (rVV10): 0.06 eV, indirect, from a point near k = (0.29, 0, 0) to the zone-boundary point k = (0, 0.5, 0.5). The least direct gap is 0.59 eV, at a point near k = (0.19, 0, 0). Spin–orbit coupling, which is left out, may narrow or close this gap. In our tests on 257 tellurides, pooled over methods from PBE and r²SCAN to hybrids and G₀W₀, it took 0.2 eV off the gap in the median, and up to 0.6. Here k is in the reciprocal axes of the conventional cell."]}, "run_times": {"this_calculation": ["The learned potential PET-OMat, first guess at the structure, which DFT may not use (6 atoms): 9 s on 4 vCPUs (AMD EPYC).", "VASP, rVV10 single point, 12 runs: from 41 s (6 atoms, 54 k-points, spin-polarised, light settings) to 6.5 min (12 atoms, 72 k-points, spin-polarised, light settings) on 16 vCPUs, summing to 26 min.", "The learned potential PET-OMat, finite-difference Hessian to precondition DFT's relaxation (6 atoms): 10 s on 4 vCPUs (Intel Xeon).", "VASP, rVV10 relaxation (6 atoms, 160 k-points, 3 steps): 85 s on 16 vCPUs (Intel Xeon).", "VASP, rVV10 single point with band energies (6 atoms, 168 k-points, bands at 233 k-points): 87 s on 16 vCPUs (AMD EPYC).", "Together these used 7.8 vCPU-hours."]}}